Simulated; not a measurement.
{"formula": "Ca3Rh2Ag", "space_group": "P4/mmm", "property": "orbital make-up of the electronic states", "method": {"name": "r²SCAN, with Löwdin's projections of the states", "program": "our DFT code", "known_error": "In our tests on 61 crystals, our DFT code and VASP agreed within 0.05 eV on a centre and 1 point on a share nine times in ten, but another choice of orbitals often changes a share by 10 to 60% of itself, and typically moves a centre by 0.1 eV, or by 0.3 for an early metal's d and 0.7 for a metal's p."}, "notes": ["Our DFT code projects the states on free atoms' orbitals, made orthogonal by Löwdin's method, and our own script averages over energy, so counts and shares are approximate.", "A shell's centre is the mean energy of the middle 80% of its filled states, over all its element's atoms, and its marks are the means around their 10% and 90% points. Its count includes its share of the bonds, so a formally empty shell has one too.", "Energies are from the Fermi level, and states are counted down to −12 eV. A shell may have gaps between its marks, so its centre is a mean and needn't be a level. Weight in a distant band can pull a mark far out, and the centre too.", "Densities of states are of both spins, and are converged to about 5%, except beside narrow peaks and in dips. Those at the Fermi level are averaged over about 0.1 eV, so beside a steep edge they take in its tail.", "The rest of the states lies in shells that aren't named, such as most elements' outer s, or in no orbital, as between the atoms. Most metals' empty p shells aren't projected on, so their neighbours' counts and shares take in part of that weight.", "The empty d shell of Ca is projected on for the shares, and not for the counts.", "The d shell of Ca is wide enough to take in part of the neighbours' states, so its weight at the Fermi level can be too high."], "values": {"filled_shells": {"Rh 4d": {"electrons_per_atom": 9.0, "centre_eV": -1.53, "lower_mark_eV": -2.3, "upper_mark_eV": -0.8}, "Ag 4d": {"electrons_per_atom": 9.9, "centre_eV": -4.89, "lower_mark_eV": -5.2, "upper_mark_eV": -4.5}}, "states_at_the_fermi_level_per_eV_per_atom": 0.39, "mean_states_per_eV_per_atom_in_ranges_from_the_fermi_level": {"−1.5 to 0 eV": 1.22, "−0.3 to 0 eV": 0.4, "0 to 0.3 eV": 0.35, "0 to 1.5 eV": 0.44}, "shares_at_the_fermi_level_percent": {"Rh 4d": 36, "Ca 3d": 27, "Ag 4d": 1, "the rest": 35}, "states_at_the_fermi_level_per_eV_per_atom_of_its_element": {"Ca 3d": 0.21, "Rh 4d": 0.42, "Ag 4d": 0.023}}, "structure": {"cell": {"a": 3.393, "c": 11.098}, "sites": [["Ca", "1a", 0, 0, 0], ["Ca", "2g", 0, 0, 0.3089], ["Rh", "2h", 0.5, 0.5, 0.1602], ["Ag", "1d", 0.5, 0.5, 0.5]], "relaxed_in": "r²SCAN", "starting_structure": "a calculated one from the Alexandria database"}, "ground_state": {"method": "r²SCAN", "program": "our DFT code", "energy_above_hull_meV_per_atom": 64, "magnetic_order": "none"}, "notes_on_the_results": {"notes": ["Within 1.5 eV of the Fermi level the density of states, per eV and atom and averaged over about 0.1 eV, is highest (2.13) at −1.30 eV. It stays above half of that from −2.48 to −0.78 eV, which reaches beyond those 1.5 eV. Within 1.5 eV of the Fermi level it is lowest (0.27) at +0.40 eV."]}, "run_times": {"this_property": ["Our DFT code, r²SCAN single point with density of states, 2 runs (6 atoms, 484 k-points, 2,166-point k-mesh for the density of states): 56 to 70 s each on 4 vCPUs (Intel Xeon).", "Of these, the runs added for the analysis of the shells (methods run: r²SCAN) used 3.7 vCPU-minutes.", "Of these, the runs added for the analysis of the Fermi level (methods run: r²SCAN) used 4.7 vCPU-minutes.", "A calculation may also rest on runs that weren't added for it."]}}